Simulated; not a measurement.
{"formula": "V4MoRu", "space_group": "P4/mmm", "property": "relaxed structure and formation energy", "method": {"name": "r²SCAN", "program": "dft", "known_error": "On alloys and other crystals with few anions or none in our tests, it missed measured formation enthalpies by 0.05 eV per atom and volumes by 1.5% on average. Its competing phases and elements may have used one too. Put on one zero, their energies agreed within 0.13 meV per atom in nine of ten, but about one magnetic run in fifty ended in another state."}, "notes": ["A learned potential took the relaxation's first steps, and DFT finished it. No distortion of lower symmetry was looked for, except any that an order of spins or orbitals brings, so the crystal may be unstable against one.", "The hull is built from a list of measured and predicted phases of these elements, in the same method. Most of those were relaxed by a learned potential and then loosely by DFT, which in a few left the potential's cell as it was.", "In our tests the cohesive energies of 22 transition metals missed by 0.4 eV per atom on average, and a compound carries its elements' errors in proportion.", "The states at the Fermi level are averaged over about 0.1 eV.", "A label such as V1 counts that element's sites, in the structure's order.", "The formation energy is relative to bcc V, bcc Mo and hcp Ru.", "Our list of phases has no other structure of this formula, so none was compared."], "structure": {"cell": {"a": 2.993, "c": 9.073}, "sites": [["V", "2g", 0, 0, 0.3344], ["V", "2h", 0.5, 0.5, 0.1694], ["Mo", "1a", 0, 0, 0], ["Ru", "1d", 0.5, 0.5, 0.5]], "relaxed_in": "r²SCAN", "before_relaxation": {"source": "a calculated one from the Open Quantum Materials Database", "space_group": "P4/mmm", "cell": {"a": 3, "c": 9.063}, "sites": [["V", "2g", 0, 0, 0.333], ["V", "2h", 0.5, 0.5, 0.1703], ["Mo", "1a", 0, 0, 0], ["Ru", "1d", 0.5, 0.5, 0.5]]}}, "values": {"formation_energy_eV_per_atom": -0.266, "energy_above_hull_meV_per_atom": 10, "cohesive_energy_eV_per_atom": 5.37, "band_gap_eV": 0.0, "states_at_fermi_level_per_eV_per_atom": 0.46, "unenhanced_sommerfeld_coefficient_mJ_per_K2_per_mol_of_atoms": 1.1, "density_g_per_cm3": 8.19, "volume_Å3_per_atom": 13.55, "magnetic_order": "none", "dimensions_of_bonding": 3, "is_polar": false, "nearest_neighbours_Å": {"V–V": 2.59, "V–Ru": 2.6, "V–Mo": 2.62}, "neighbours": {"V1": "9 V (4 at 2.59, 4 at 2.99 and 1 at 3.01 Å), 4 Ru at 2.60 Å and 1 Mo at 3.03 Å", "V2": "9 V (4 at 2.59, 4 at 2.99 and 1 at 3.07 Å), 4 Mo at 2.62 Å and 1 Ru at 3.00 Å", "Mo": "10 V (8 at 2.62 and 2 at 3.03 Å) and 4 Mo at 2.99 Å", "Ru": "10 V (8 at 2.60 and 2 at 3.00 Å) and 4 Ru at 2.99 Å"}, "lowest_mixture_of_other_formulas": [{"formula": "V8MoRu2", "space_group": "C2/m", "share_of_atoms": 0.667, "formation_energy_eV_per_atom": -0.289, "structure_is_by_analogy": true}, {"formula": "V6Mo5Ru", "space_group": "Immm", "share_of_atoms": 0.182, "formation_energy_eV_per_atom": -0.206, "structure_is_from": "Alexandria"}, {"formula": "V3MoRu", "space_group": "C2/m", "share_of_atoms": 0.151, "formation_energy_eV_per_atom": -0.299, "structure_is_by_analogy": true}], "energy_above_that_mixture_meV_per_atom": 10}, "notes_on_the_results": {"notes": ["The relaxed crystal is itself among the listed phases, one from OQMD.", "No lower state came from starting with parallel or opposed spins."]}, "run_times": {"relaxation_and_ground_state": ["The learned potential PET-OMat, first guess at the structure, which DFT may not use (6 atoms): 9 s on 4 vCPUs (AMD EPYC).", "r²SCAN single point, 10 runs: from 7 s (6 atoms, 392 k-points, light settings) to 25 s (12 atoms, 196 k-points, spin-polarised, light settings) on 4 vCPUs (AMD EPYC), summing to 2.3 min.", "r²SCAN relaxation (6 atoms, 486 k-points, 5 steps): 19 s on 4 vCPUs (AMD EPYC).", "r²SCAN relaxation (6 atoms, 1,152 k-points, 5 steps): 12 s on 16 vCPUs (AMD EPYC).", "r²SCAN single point with band energies (6 atoms, 486 k-points, bands at 247 k-points): 15 s on 4 vCPUs (AMD EPYC).", "Together these used 15 vCPU-minutes."]}}